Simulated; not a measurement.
{"material": "amorphous As₄₀Se₆₀", "family": "selector and phase-change alloys", "design": {"base": "Se", "second": "As", "second_percent": 40, "third": null, "third_percent": 0, "fourth": null, "fourth_percent": 0}, "nominal_atomic_percent": {"As": 40.0, "Se": 60.0}, "method": "One cell of this glass, which learned potentials quenched from the melt and DFT then relaxed. One cell's values scatter about the glass's. The melts were cooled under a load, which was chosen to bring six trial glasses near their measured densities. So fast a quench leaves more disorder than a real glass has, and the composition may really crystallise or unmix. VASP then calculated the cells in r²SCAN+rVV10 at one k-point, without spin. A cell counts as relaxed if no force is over 0.15 eV/Å. A learned potential proposes how the ions follow a strain or a field, and directions in which it slides are pinned. That can leave one cell's modulus a fifth too high. The moduli are Voigt's averages, an upper bound. Neighbours are counted within 0.4 Å of the sum of their covalent radii but not across four-membered rings, and their means are over the atoms. The mean bond length averages each kind of bond's median. The formation energy is from the elements' crystals and molecules, whose runs had their own cutoff and k-meshes, with no correction. The electrons' responses are plain r²SCAN's. The spectrum is of independent electrons on a finer mesh, with the empty bands raised by HSE06's shift. Tauc's line is fitted where α is 100,000 to 400,000 per cm. The index is at 1550 nm, from that spectrum alone. The index leaves out the defects' absorption, below the Tauc gap or under 0.25 eV in r²SCAN. A nearly gapless cell's index can be a fifth from the others'.", "check_against_measurements": {"summary": "Against measurements on chalcogenide films and glasses, this method's mean error, and its root-mean-square error in a change, were: density 3% low and 4% (32 cases, and 1 with no value); Young's modulus 14% low and 20% (32 cases); index 7% high and 11% (18 cases); dielectric constant κ 4% high and 24% (8 cases, and 2 with no value); Tauc gap 22% low and 29% (27 cases). Over amorphous materials of all sorts, they were 1% high and 2% for 50 bond lengths, and 1% high and 13% for 53 coordination numbers. Between like materials the Tauc gap did no better than predicting no change. There were too few cases to judge dielectric constant κ. No formation energy or thermal conductivity was compared.", "properties": {"density": {"bar": "met", "least_change_taken_as_resolved": "10%"}, "Young's modulus": {"bar": "missed, with an error in a change of 20%, against a bar of 13% and 44% for predicting no change", "least_change_taken_as_resolved": "22%"}, "refractive index": {"bar": "missed, with an error in a change of 11%, against a bar of 3.5% and 22% for predicting no change", "least_change_taken_as_resolved": "13%"}, "mean bond length": {"bar": "missed, with an error in a change of 2.7% among films, against a bar of 2% and 22% for predicting no change", "least_change_taken_as_resolved": "4%"}, "mean coordination number": {"bar": "missed, with an error in a change of 13% (15% among films), against a bar of 10% and 69% for predicting no change", "least_change_taken_as_resolved": "17%"}}, "failed": {"Tauc gap, between like materials": "an error in a change of 29%, against a bar of 9% and 24% for predicting no change"}}, "atoms_in_the_cell": {"As": 40, "Se": 60}, "density_g_per_cm3": 4.406, "youngs_modulus_gpa": 16.167, "mean_coordination": 2.4, "mean_bond_length_angstrom": 2.429, "formation_energy_ev_per_atom": -0.029, "refractive_index": 2.831, "tauc_gap_ev": 1.579, "bulk_modulus_gpa": 14.233, "shear_modulus_gpa": 6.167, "hse06_gap_between_levels_at_gamma_ev": 0.458, "failures": ["It gave no response to a field. Its gap in r²SCAN is under 0.25 eV, which is too narrow for a finite field."], "structure_from_the_learned_potential": {"cubic_cell_side_angstrom": 14.333, "positions_angstrom": {"As": [[4.215, 14.172, 12.5], [3.32, 9.679, 3.138], [11.163, 10.904, 6.575], [3.557, 7.334, 12.138], [7.227, 7.051, 6.097], [8.636, 6.553, 0.834], [8.624, 5.814, 3.206], [11.95, 3.281, 7.963], [4.825, 4.251, 0.822], [2.19, 10.414, 7.317], [11.608, 2.659, 10.333], [4.247, 11.288, 6.237], [3.499, 2.258, 4.507], [9.761, 2.729, 2.431], [0.574, 1.114, 10.635], [5.114, 6.442, 8.807], [7.863, 12.18, 7.244], [10.265, 4.464, 13.133], [7.514, 5.593, 11.137], [8.745, 4.43, 8.036], [12.053, 11.302, 13.177], [6.521, 1.434, 2.801], [13.219, 7.79, 7.366], [0.914, 12.841, 13.368], [7.486, 0.101, 13.822], [5.671, 8.68, 0.712], [0.219, 2.647, 5.583], [0.278, 9.564, 11.078], [12.585, 0.51, 3.097], [1.732, 5.28, 0.539], [14.321, 9.466, 4.785], [13.183, 8.013, 14.239], [13.03, 3.608, 1.712], [11.556, 11.426, 3.369], [12.846, 7.785, 10.76], [5.39, 13.276, 9.231], [10.934, 0.063, 12.404], [10.909, 5.98, 5.797], [8.592, 9.951, 2.316], [0.592, 11.655, 5.875]], "Se": [[1.738, 8.363, 6.029], [2.75, 12.241, 11.983], [0.11, 1.692, 2.13], [2.726, 3.063, 0.663], [8.04, 4.431, 14.145], [7.295, 7.317, 9.423], [4.966, 7.608, 6.709], [7.424, 10.304, 0.273], [14.06, 6.441, 9.162], [7.369, 3.567, 9.818], [13.324, 6.09, 5.644], [1.68, 0.805, 5.317], [0.578, 0.872, 13.023], [0.966, 9.48, 2.606], [13.474, 6.313, 12.545], [3.934, 0.071, 0.583], [11.67, 3.506, 3.757], [5.918, 1.868, 13.66], [0.206, 5.339, 2.448], [3.811, 3.228, 6.684], [6.653, 7.079, 3.756], [3.28, 11.908, 4.069], [9.894, 11.651, 8.463], [4.278, 5.016, 11.855], [13.886, 3.251, 10.925], [2.044, 13.03, 1.164], [7.169, 4.55, 6.255], [0.642, 9.429, 13.45], [10.936, 0.917, 1.338], [10.942, 5.929, 0.64], [13.394, 1.472, 7.349], [2.808, 2.059, 10.038], [13.342, 12.689, 2.347], [10.768, 7.554, 7.631], [5.716, 8.29, 12.661], [9.88, 11.895, 1.73], [9.975, 12.193, 12.295], [7.0, 10.867, 3.896], [13.306, 11.383, 7.674], [9.819, 2.38, 7.287], [7.211, 0.164, 8.455], [5.87, 3.761, 2.975], [10.873, 12.861, 5.173], [1.753, 4.322, 6.603], [8.525, 1.619, 4.164], [3.607, 6.252, 1.684], [2.646, 4.36, 10.185], [8.858, 1.267, 12.201], [3.566, 8.022, 9.819], [8.092, 9.932, 5.75], [10.382, 7.343, 3.859], [6.219, 12.84, 12.461], [6.387, 11.111, 8.822], [11.198, 9.063, 13.292], [3.854, 10.263, 0.866], [3.651, 13.301, 7.376], [9.898, 6.017, 11.317], [5.248, 0.637, 4.725], [13.061, 11.39, 10.972], [11.625, 0.286, 10.086]]}}, "structure_relaxed_by_dft": {"cubic_cell_side_angstrom": 14.285, "positions_angstrom": {"As": [[4.133, 14.035, 12.551], [3.214, 9.523, 3.178], [11.387, 11.078, 6.771], [3.506, 7.351, 12.078], [7.066, 7.148, 6.013], [8.475, 6.517, 0.736], [8.422, 5.724, 3.1], [12.006, 3.327, 7.955], [4.837, 4.229, 0.589], [2.212, 10.421, 7.397], [11.805, 2.674, 10.337], [4.299, 11.132, 6.244], [3.456, 2.259, 4.311], [9.746, 2.749, 2.429], [0.809, 1.06, 10.464], [5.121, 6.54, 8.855], [8.0, 12.038, 7.516], [10.255, 4.425, 13.08], [7.49, 5.722, 11.149], [8.786, 4.544, 8.202], [12.0, 11.204, 13.215], [6.567, 1.482, 2.692], [13.064, 7.79, 7.361], [0.938, 12.619, 13.205], [7.428, 0.265, 13.662], [5.597, 8.622, 0.676], [0.271, 2.693, 5.525], [0.274, 9.469, 11.083], [12.534, 0.481, 3.045], [1.627, 5.227, 0.449], [14.21, 9.608, 4.913], [13.011, 7.847, 14.24], [13.054, 3.58, 1.692], [11.263, 11.491, 3.584], [12.778, 7.734, 10.705], [5.394, 13.274, 9.184], [10.958, 0.078, 12.374], [10.849, 5.892, 5.665], [8.576, 9.905, 2.261], [0.766, 11.784, 5.917]], "Se": [[1.603, 8.383, 6.124], [2.869, 11.93, 11.991], [0.1, 1.551, 1.946], [2.744, 3.058, 0.368], [7.967, 4.363, 13.942], [7.342, 7.418, 9.342], [4.822, 7.598, 6.686], [7.138, 10.503, 0.477], [13.944, 6.369, 9.101], [7.214, 3.686, 9.8], [13.252, 6.258, 5.499], [1.689, 0.815, 5.217], [0.758, 0.725, 12.842], [0.846, 9.446, 2.718], [13.328, 6.206, 12.477], [3.845, 14.168, 0.687], [11.691, 3.465, 3.738], [5.754, 1.911, 13.349], [0.384, 5.142, 2.544], [3.913, 3.234, 6.471], [6.411, 6.947, 3.717], [3.349, 11.769, 4.071], [9.999, 11.457, 8.731], [4.376, 5.093, 11.674], [14.118, 3.205, 10.838], [1.933, 12.837, 1.139], [7.42, 4.737, 6.216], [0.534, 9.292, 13.452], [10.839, 0.872, 1.324], [10.795, 5.873, 0.712], [13.344, 1.483, 7.257], [3.054, 2.032, 9.944], [13.179, 12.515, 2.527], [10.624, 7.438, 7.526], [5.592, 8.458, 12.561], [9.543, 12.086, 2.027], [9.934, 12.189, 12.389], [6.959, 10.392, 4.085], [13.427, 11.797, 7.802], [9.794, 2.48, 7.419], [7.376, 0.023, 8.319], [5.771, 3.759, 2.82], [10.777, 12.997, 5.397], [1.851, 4.318, 6.585], [8.455, 1.757, 4.203], [3.577, 6.271, 1.38], [2.862, 4.33, 9.903], [8.899, 1.296, 12.02], [3.554, 8.14, 9.779], [8.177, 9.761, 5.913], [10.094, 7.316, 3.833], [6.252, 12.852, 12.334], [6.37, 11.052, 8.994], [11.027, 9.003, 13.44], [3.665, 10.057, 0.874], [3.787, 13.244, 7.282], [9.907, 5.966, 11.232], [5.199, 0.611, 4.515], [12.891, 11.217, 10.954], [11.741, 0.304, 10.053]]}}, "run_times": ["melt and quench on a learned NEP in LAMMPS, and an anneal on PET-MAD-S 1.6, 6 runs (100 atoms): 1,158 to 1,281 s each on 4 vCPUs (AMD EPYC).", "r²SCAN+rVV10 relaxation in VASP, 6 runs (100 atoms): 591 to 2,623 s each on 16 vCPUs (AMD EPYC, Intel Xeon).", "r²SCAN response to a field in VASP, 3 runs (100 atoms): 1,380 to 2,401 s each on 16 vCPUs (AMD EPYC, Intel Xeon).", "r²SCAN+rVV10 force constants in VASP, 3 runs (100 atoms): 415 to 450 s each on 16 vCPUs (AMD EPYC, Intel Xeon).", "r²SCAN+rVV10 elastic constants in VASP, 6 runs (100 atoms): 533 to 1,051 s each on 16 vCPUs (AMD EPYC, Intel Xeon).", "HSE06 levels in VASP, 4 runs (100 atoms): 165 to 238 s each on 16 vCPUs (AMD EPYC, Intel Xeon).", "r²SCAN optical spectrum in VASP, 4 runs (100 atoms): 398 to 748 s each on 16 vCPUs (AMD EPYC, Intel Xeon).", "r²SCAN response to a field in VASP, with no result: 75 s on 16 vCPUs (AMD EPYC)."]}